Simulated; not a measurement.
{"formula": "Ca2Ag4InSn3", "space_group": "P-4m2", "property": "plasma frequency and Fermi velocity", "method": {"name": "r²SCAN", "program": "The DFT code and BoltzTraP2 26.3.1", "known_error": "In our tests on 28 metals, its plasma frequencies missed the measured ones by 13% in the median and were mostly too high, most of all in the magnets Fe and FeSn, at 1.7 and 2.6 times the measured."}, "notes": ["BoltzTraP2 interpolated the bands from 576 irreducible k-points. The sums over the Fermi surface are at 300 K, without spin–orbit coupling. The plasma frequency is Drude's, unscreened. All electrons are taken to have one mean free path λ, which isn't calculated. Correlations that make electrons heavier are left out.", "The remaining notes are on the crystal's structure and ground state.", "r²SCAN puts grey tin, the reference for Sn, about 0.1 eV per atom too far below white tin, the metal (against the real difference in Mehl et al., arXiv:2010.07168). So a metal's formation energy can be about 0.1 eV too high for each Sn atom, as our fit to measured intermetallics also finds, with a wide scatter. That changes its energy above the hull only where elemental Sn is a competing phase."], "structure": {"cell": {"a": 4.441, "c": 12.216}, "sites": [["Ca", "2g", 0, 0.5, 0.2404], ["Ag", "1a", 0, 0, 0], ["Ag", "1b", 0.5, 0.5, 0], ["Ag", "2g", 0, 0.5, 0.6443], ["In", "1c", 0.5, 0.5, 0.5], ["Sn", "1d", 0, 0, 0.5], ["Sn", "2g", 0, 0.5, 0.8628]], "relaxed_in": "r²SCAN", "starting_structure": "a calculated one from the Alexandria database"}, "values": {"plasma_frequency_eV": 4.97, "rms_fermi_velocity_1e5_m_per_s": 7.35, "resistivity_times_mean_free_path_1e-16_ohm_m2": 15.1, "lowest_plasma_frequency_eV": 4.08, "highest_plasma_frequency_eV": 5.36, "resistivity_times_mean_free_path_along_best_axis_1e-16_ohm_m2": 12.9, "resistivity_times_mean_free_path_along_worst_axis_1e-16_ohm_m2": 22.6}, "ground_state": {"method": "r²SCAN", "program": "dft", "energy_above_hull_meV_per_atom": 56, "magnetic_order": "none"}, "notes_on_the_results": {"notes": ["The plasma frequency is 5.36 eV in the ab plane and 4.08 along c, with a root mean square of 4.97. On their own k-mesh, these sums have 0.42 states per eV and atom at the Fermi level.", "The resistivity times λ is 12.9 × 10⁻¹⁶ Ω m² in the ab plane and 22.6 along c, with a harmonic mean of 15.1."]}, "run_times": {"this_property": ["r²SCAN single point with band energies (10 atoms, 196 k-points, bands at 45 k-points): 33 s on 4 vCPUs (AMD EPYC).", "r²SCAN single point with band energies, 6 runs (10 atoms, 196 k-points): from 13 s (bands at 98 k-points) to 44 s (bands at 320 k-points) on 16 vCPUs (AMD EPYC), summing to 3.2 min.", "BoltzTraP2, band interpolation and Boltzmann transport, 4 runs (10 atoms, 6 bands): from 5 s (45 irreducible k-points) to 8 s (576 irreducible k-points) on 4 vCPUs (AMD EPYC), summing to 26 s.", "Together these used 56 vCPU-minutes."]}}